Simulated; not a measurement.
{"formula": "RhAs2", "space_group": "P2_1/c", "property": "point defect", "of": {"defect": "Si on As's site", "site": ["As", "4e", 0.1614, 0.1291, 0.8182]}, "method": {"name": "HSE06 supercell at one k-point, with the atoms held where r²SCAN left them after a search in PBEsol, and corrected for its size", "program": "VASP 6.6.1, with our DFT code for the band gap and the permittivities, and pydefect 0.10.1 for the correction", "known_error": "Only two deep acceptors' levels were checked, which were 0.06 and 0.13 eV deeper than measured."}, "notes": ["Only the nearest neighbours are listed, so longer bonds may be left out."], "caution": "Some of these results are doubtful; see the notes after them.", "structure": {"cell": {"a": 6.092, "b": 6.106, "c": 6.178, "beta": 114.17}, "sites": [["Rh", "4e", 0.2278, 0.0009, 0.2114], ["As", "4e", 0.1614, 0.1291, 0.8182], ["As", "4e", 0.3434, 0.6274, 0.1311]], "relaxed_in": "r²SCAN", "starting_structure": "a calculated one from the Materials Project"}, "values": {"host_band_gap_eV": 0.72, "stable_charges": [0, -1], "transition_levels": [{"charges": "0/-1", "above_valence_band_eV": null, "below_conduction_band_eV": null}]}, "ground_state": {"method": "r²SCAN", "program": "our DFT code", "energy_above_hull_meV_per_atom": 0, "magnetic_order": "none"}, "notes_on_the_results": {"notes": ["Charges from +1 to −1 were calculated, in a supercell of 72 atoms whose images lie 11.3 Å apart. There, at one mean-value k-point, away from Γ, VASP relaxed seven defect structures with PBEsol, and then, with r²SCAN, the best at each charge that the defect held. A relaxation stops, often at its first step in the second functional, once it is predicted to gain under 4 meV more in the first or 8 meV in the second, and that gain is counted. One that runs out of steps may have up to 50 meV left. The size correction (after Kumagai and Oba) uses a static permittivity of 28 to 30 by axis, from our DFT code's perturbation theory with r²SCAN. That functional gives this crystal a direct gap of only 0.54 eV, so the permittivity is a rough one, from a coarse k-mesh that avoids the points of high symmetry. Of two sites it is on the one that is lowest at a charge of −1, by 0.14 eV in PBEsol. Its other charges were started only there, and on another site its levels may differ.", "VASP then ran HSE06 on two of the defect's structures and on the perfect cell, with the atoms held. Those are the states that were stable in r²SCAN or might become so, and the hybrid hasn't tested any other charge. The valence-band top is the perfect cell's highest level, moved by r²SCAN's step from its k-point to the true top, and the gap of 0.7 eV is HSE06's by our DFT code.", "A carrier is widely spread in the hybrid. In so small a cell its exchange with itself and the size correction then make its level too deep, so that isn't settled. In our tests such acceptors came out 0.15 to 0.35 eV deeper than measured.", "As the Fermi level rises through the gap, the defect's charge goes from 0 to −1. (0/−1) isn't settled, and came out 0.08 eV above the valence-band top and 0.64 eV below the conduction-band bottom. No positive state was found to be stable in the gap.", "Counting from the valence-band top, the study from r²SCAN's energies, in the same gap, has (0/−1) shallow, under 0.01 eV from the valence-band top by a hydrogen-like model.", "At a charge of −1, it has 3 Rh at 2.38 to 2.42 Å and 1 As at 2.42 Å, where As had 3 Rh at 2.43 Å and 1 As at 2.46 Å. At a charge of 0, with one unpaired electron, it has 3 Rh at 2.39 to 2.42 Å and 1 As at 2.42 Å, where As had 3 Rh at 2.43 Å and 1 As at 2.46 Å.", "At a charge of 0 a carrier has a wide orbital, which in so small a cell gains up to 0.10 eV too much by exchange with itself, so it may be bound that much less.", "The remaining notes are on the crystal's structure and ground state.", "An estimate puts this formula's other structure higher. It rests on a stored DFT result in ABINIT's r²SCAN, shifted by a fit to the scale of our DFT code's r²SCAN. Only the shift depends on a structure that a learned potential relaxed.", "In r²SCAN, a gap as narrow as this crystal's is often half the real one, or less."]}, "run_times": {"this_property": ["Our DFT code, r²SCAN single point (12 atoms, 48 k-points): 6 s on 4 vCPUs (AMD EPYC).", "Our DFT code, HSE06 single point with band energies (12 atoms, 72 k-points, bands at 7 k-points): 2.9 min on 16 vCPUs (AMD EPYC).", "Our DFT code, r²SCAN single point with band energies (12 atoms, 96 k-points, bands at 4 k-points): 9 s on 4 vCPUs (AMD EPYC).", "Our DFT code, r²SCAN DFPT permittivity and Born charges with their ground state (12 atoms, 40 k-points): 3.3 min on 16 vCPUs (AMD EPYC).", "Our DFT code, r²SCAN DFPT Γ-point phonons with their ground state (12 atoms, 40 k-points): 11 min on 16 vCPUs (AMD EPYC).", "pydefect, finite-size charge corrections, 7 runs: 3 to 4 s each on 4 vCPUs (AMD EPYC), summing to 23 s.", "Its runs, timed or not, include those on the perfect crystal, and the semilocal search for the defect's structures."]}}